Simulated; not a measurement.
{"formula": "W2Co3Si", "space_group": "P6_3/mmc", "property": "electric field gradients and quadrupole couplings", "method": {"name": "r²SCAN", "program": "dft", "known_error": "In our tests on 74 crystals, none a known magnet or with a U, 83 quadrupole couplings lay typically 10% from the measured ones, but small ones can be far off, and in four salts with nearly degenerate d orbitals Fe's Mössbauer splittings were mostly 1.6 to 3 times too large."}, "notes": ["The gradients are for atoms at rest. Vzz is the tensor's principal value of largest size. A coupling is the size of eQVzz/h, for the isotope's tabulated quadrupole moment Q (Stone, IAEA, INDC(NDS)-0833, 2021).", "Spin–orbit coupling is left out, which can move the gradients at and beside W. In our tests it moved some heavy elements' by next to nothing, and Bi's in Bi₂Se₃ by over half.", "We haven't compared a gradient at W with measurement, so the known error doesn't cover it.", "The gradients are those of the magnetic state, whose order, uneven filling of the orbitals or slight distortion can give a site a gradient or an asymmetry that the structure's symmetry forbids. Where it makes a site's atoms differ, the largest is given. An NQR line leaves out the hyperfine field of that order, which would split it.", "The remaining notes are on the crystal's structure and ground state.", "r²SCAN puts the magnetic metals Cr, Fe and Co too low in energy beside many of their compounds, so one that has been made can seem unstable, most of all where that element is among its competing phases."], "caution": "Some of these results are doubtful; see the notes after them.", "values": {"sites": {"W": {"Vzz_1e21_V_per_m2": -16.9, "asymmetry": 0.0}, "Co": {"Vzz_1e21_V_per_m2": -2.95, "asymmetry": 0.01, "Vzz_axis": "along c", "isotope": "59Co", "quadrupole_coupling_size_MHz": 30.0, "highest_NQR_line_MHz": 6.42}, "Si": {"Vzz_1e21_V_per_m2": -2.91, "asymmetry": 0.0}}}, "structure": {"cell": {"a": 4.714, "c": 7.373}, "sites": [["W", "4f", "1/3", "2/3", 0.0641], ["Co", "6h", 0.8294, 0.6588, 0.25], ["Si", "2a", 0, 0, 0]], "relaxed_in": "r²SCAN", "starting_structure": "a calculated one, made by putting other elements into a structure from the Materials Project or the Crystallography Open Database and relaxing it with the learned potential PET-OMat"}, "ground_state": {"method": "r²SCAN", "program": "dft", "energy_above_hull_meV_per_atom": 24, "magnetic_order": "ferromagnetic", "kind_of_order_is_decided_in_this_method": false}, "notes_on_the_results": {"notes": ["By Löwdin's projections, Co's d orbitals hold 7.88 electrons, and dxy + dx²−y² − (dxz + dyz)/2 − dz² is −0.14, with z along the axis of Vzz. These counts move charge from anions to cations, so they compare only between sites with like neighbours, and to about 0.03 electron. A positive imbalance makes Vzz more positive, but uneven p orbitals, which aren't counted, often outweigh it.", "At W and Si, a coarser mesh of k-points may change the gradient by up to a quarter, or by 0.04 × 10²¹ V/m² where it is small.", "The remaining notes are on the crystal's structure and ground state.", "Another structure of this formula, one from our own calculations in space group Cmcm, lies 14 meV per atom below the crystal.", "The magnetic order is undecided, since the lowest states are too close to rank with confidence. DFT often gives a metal weak moments that the real one lacks, so this one's may not be real."]}, "run_times": {"this_property": ["r²SCAN single point with electric field gradients, 2 runs (12 atoms, spin-polarised): 27 s (847 k-points) and 50 s (1,764 k-points) on 16 vCPUs (AMD EPYC).", "r²SCAN single point (12 atoms, 756 k-points, spin-polarised): 36 s on 16 vCPUs (AMD EPYC).", "Together these used 30 vCPU-minutes."]}}